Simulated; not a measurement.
{"step": "Ru(C2H5)Cp(CO)2* → RuCp(CO)2* + C2H5*", "covered_by": "CO*, 15 in the cell, or 8.9 a nm²", "abbreviations": {"Cp": "cyclopentadienyl, C5H5"}, "face": "Ru(10-15)", "about": "Part of a network of reactions for the thermal atomic layer deposition of Ru on itself. The slab was cut from the crystal at rev-vdW-DF2's lattice (a = 2.711, c = 4.276 Å), and is 7.2 Å thick, with its lowest 50% of atoms held. It has narrow (0001) terraces, between steps of both close-packed sorts. In rev-vdW-DF2's tests of this slab with Cl, CO and an adatom, a finer k-mesh than the energies' moved an energy of adsorption by up to 0.01 eV (0.6%), a wider cell (where the site was the same) by 0.01 eV (0.6%), and more held layers by 0.13 eV (7.0%), where the percentages are of those energies' mean size.", "method": "Plane-wave PAW DFT in our DFT code. rev-vdW-DF2 made the structures and vibrations, from starts that learned potentials proposed, and r²SCAN+rVV10, optB88-vdW and RPBE are single points on those structures. optB88-vdW is close kin to rev-vdW-DF2, so their agreement shows little. RPBE has no dispersion, so it binds large fragments too weakly, to the slab and to each other. A star marks what is adsorbed. Energies are electronic, with no zero-point energy unless they say so. PET-MAD ran with D3 dispersion. The slab is Ru100, with its lowest 50 atoms held, in a cell of 1.69 nm² by 25 Å, with a dipole correction. Its k-mesh is 2×2 shifted for structures and 2×2 shifted for energies, which are extrapolated from a Gaussian smearing of 0.2 eV. Each energy had a search for lower electronic states. rev-vdW-DF2's also tested for a magnet, and the other methods have spin only where it found one. In a bond or a structure the slab's atoms are marked (s) and the layer's (l), and z is from the slab's highest atom under the layer alone. Atoms count as bonded within 1.22 times the sum of their covalent radii plus 0.1 Å, and hollows of different stacking aren't told apart. Wavenumbers are with the slab held still, so by the reduced mass the stretch of a bond to one of its atoms is too low, by up to about half where that atom is much the lighter. The layer is held still too, so the stretch of a heavy atom's bond to one of its light atoms can be several times too low. The layer's copies are spectators, and whatever the equation names is added to them. Every structure has that same count, which stay whole on the slab but are arranged anew, and its energy is taken against the layer alone, as its own search arranged it, which needn't be the lowest way. What is added can squeeze the spectators into the rest of a small cell, which can cost more than on a wide face at this coverage. Only a metal atom that is added, bare or in a complex, may bond to spectators, and not if one of its ligands is their like. Any other bond to one counts as another species, and so as another step. Whether such a layer would form, or last at a process's temperature, isn't tested here. Each reactant and product is at its lowest found, in a cell of its own with the whole layer. But Ru(C2H5)Cp(CO)2* was sought by landing the free molecule, so a lower form may lie behind a barrier. A path may pass through such a form, and the values still count from the given one.", "the_layer_alone_in_rev-vdW-DF2": {"copies_by_their_bonds": {"C to 2 Ru": 7, "C to 1 Ru": 3, "C to 3 Ru": 3, "C to 4 Ru; O to 1 Ru": 1, "C to 3 Ru; O to 1 Ru": 1}}, "search": "The learned potential PET-MAD began 18 scans and 40 guesses with the bonds half made, tried tops in 112 further arrangements of the spectators, and refined the lowest. Another search began from a low pose of Ru(C2H5)Cp(CO)2* that DFT had relaxed. DFT tried only the lowest few paths, and a lower one may exist. Moves between sites, of the spectators too, are taken to be faster than the step.", "known_errors": ["Against 15 barriers of small molecules on Ru, Rh, Ir and NiAl, derived from measurements (three are those of functionals that match molecular beams, one of them RPBE), the mean absolute error was 0.41 eV (46% of the mean size) in rev-vdW-DF2, 0.50 (55%) in r²SCAN+rVV10, 0.35 (39%) in optB88-vdW and 0.16 (18%) in RPBE. On average rev-vdW-DF2 put the 7 from the gas 0.56 eV (77%) too low, the 5 splittings on the surface 0.29 eV (31%) too low and the 3 recombinations 0.28 eV (22%) too high. In rev-vdW-DF2, 29 differences between them of over 0.2 eV (0.87 on average) were 58% off, and 86% had the right sign. So rev-vdW-DF2 missed our pass mark (0.2 eV and 25%, with differences under 50% off and 85% right in sign). RPBE met it. Trends between faces are barely tested. No measured case had a halogen, a precursor or a large ligand, or was on Mo or a silicide.", "In all 26 whole reactions that were checked against tabulated enthalpies (of metal halides, carbonyls and RuO₄), all four methods put the way from the gaseous precursor to the film too far uphill, by a mean 1.6 to 1.9 eV a molecule (47% to 57% of the mean size). Their spread doesn't show this error, and how it's shared among the steps is unknown.", "That check is of clean faces. Among spectators only two values were checked, water's binding among O on Ru and CO's barrier to burning among O on Rh (with 0.44 of a layer, against the measured 0.5), and the mean absolute error was 0.18 eV (20% of the mean size) in rev-vdW-DF2, 0.33 (37%) in r²SCAN+rVV10, 0.18 (21%) in optB88-vdW and 0.27 (30%) in RPBE. These are too few for a pass.", "A lower arrangement may exist. A fragment that is no step's reactant has seldom had such a start.", "Of 161 random states and tops on covered faces, a search twice as long from another seed found one lower by over 0.1 eV for 29 (18%), by 1.12 eV at most, and only a higher one for 25. It found one for 1 of the 2 that had none.", "In 14 random cases with no spin in the narrower cells, VASP's r²SCAN+rVV10 gave the saddles' heights over their two ends within 0.008 eV of this program's on average (1.0% of their mean size), and 0.04 eV at worst."], "outcome": "The top is a saddle that was converged on DFT's forces, with a negative curvature along its mode. DFT relaxations from its two sides gave the structures before and after it. Those could stop at 0.05 eV/Å, so either may be a shelf and no true minimum.", "top_above_the_reactants_eV": {"covered": {"rev-vdW-DF2": 0.5, "r²SCAN+rVV10": 0.53, "optB88-vdW": 0.53, "RPBE": 0.6, "range": "0.10 eV, 19% of their mean size (0.03 eV without RPBE)"}}, "top_above_the_free_molecule_eV": {"covered": {"r²SCAN+rVV10": -2.84, "optB88-vdW": -1.86, "RPBE": 2.19, "signs": "differ, but only by RPBE's"}, "clean": {"rev-vdW-DF2": -2.42, "r²SCAN+rVV10": -2.91, "optB88-vdW": -2.31, "RPBE": 0.18}}, "rise_of_the_top_from_the_clean_face_eV": {"r²SCAN+rVV10": 0.07, "optB88-vdW": 0.44, "RPBE": 2.01, "signs": "agree"}, "rates": {"about": "By transition-state theory, at kT/h over the highest in free energy of the top and the two sides, with no tunnelling, diffusion or count of equivalent paths. Where two fragments meet, a constant is per site, and is to be multiplied by both coverages. The adsorbate's atoms vibrate harmonically on a rigid slab, with imaginary modes and those under 50 cm⁻¹ raised to that, which understates the entropy of what is loosely bound. They leave out the layer's own vibrations and the entropy of its arrangements. The products apart have no energy here, so no rise to them is counted.", "°C": [200, 300, 400], "forward": {"rev-vdW-DF2_zero_point_change_to_the_top_eV": -0.06, "rev-vdW-DF2_prefactor_over_the_top_at_300_°C_per_s": "8.2e+12", "log10_rate_constant_per_s": {"rev-vdW-DF2": [8.2, 9.1, 9.7], "r²SCAN+rVV10": [7.8, 8.8, 9.4], "optB88-vdW": [7.8, 8.7, 9.4], "RPBE": [7.1, 8.2, 8.9], "range": [1.1, 0.9, 0.8], "range_without_RPBE": [0.4, 0.4, 0.3]}}, "from_the_gas": {"about": "Of an ideal gas that is trapped at every collision, and then either leaves or takes this step, on 15 sites a nm². It assumes a free way to where the path begins, which may be a ready hole in the layer, so the real chance may be orders of magnitude lower.", "collisions_per_site_and_s_at_10_Pa": [5100.0, 4600.0, 4300.0], "log10_chance_per_collision_if_the_way_in_is_free": {"rev-vdW-DF2": [0.0, 0.0, 0.0], "r²SCAN+rVV10": [0.0, 0.0, 0.0], "optB88-vdW": [0.0, 0.0, 0.0], "RPBE": [-31.1, -26.9, -24.0], "range": [31.1, 26.9, 24.0], "range_without_RPBE": [0.0, 0.0, 0.0]}}}, "in_rev-vdW-DF2": {"apart": {"Ru(C2H5)Cp(CO)2*": "Ru to 3 Ru; C to 3 Ru; O to 1 Ru (×2); C to 2 Ru"}, "along_the_path": {"before": {"eV_against_the_top_on_the_structures_mesh": -0.5, "parting_Ru1–C2_Å": 2.27, "bonded": "Ru to 3 Ru; C to 3 Ru; O to 1 Ru (×2); C to 2 Ru"}, "top": {"eV_against_the_top_on_the_structures_mesh": 0.0, "parting_Ru1–C2_Å": 3.01, "bonded": "Ru to 3 Ru; C to 3 Ru (×2); O to 1 Ru (×2)"}, "after": {"eV_against_the_top_on_the_structures_mesh": -0.25, "parting_Ru1–C2_Å": 3.69, "bonded": "Ru to 3 Ru; C to 1 Ru; C to 3 Ru (×2); O to 1 Ru (×2)"}}, "at_the_top": {"bonds_to_the_slab_Å": {"Ru1–Ru(s)": [2.65, 2.8, 2.94], "C19–Ru(s)": [2.1, 2.12, 2.46], "O20–Ru(s)": [2.15], "C21–Ru(s)": [2.11, 2.4, 2.5], "O22–Ru(s)": [2.22]}, "own_bonds_Å": {"C2–C5": 1.48, "Ru1–C9": 2.24, "Ru1–C11": 2.25, "C9–C11": 1.43, "Ru1–C13": 2.23, "C11–C13": 1.43, "Ru1–C15": 2.27, "C13–C15": 1.43, "Ru1–C17": 2.25, "C9–C17": 1.44, "C15–C17": 1.42, "Ru1–C19": 2.13, "C19–O20": 1.27, "Ru1–C21": 1.98, "C21–O22": 1.24}, "bader_charge_e": -0.38, "bader_charges_e": {"Ru1": 0.61, "C2": -0.13, "C5": 0.02, "C9": -0.07, "C11": -0.08, "C13": -0.09, "C15": -0.08, "C17": -0.08, "C19": 0.33, "O20": -1.03, "C21": 0.46, "O22": -1.08}, "work_function_eV": {"the_layer_alone": 6.63, "with_it": 5.56}, "wavenumbers_cm-1": "186i 74 88 105 125 131 141 146 161 173 206 213 268 274 311 327 333 335 345 349 363 386 426 460 517 565 572 650 694 789 810 813 825 862 874 925 937 954 992 1015 1021 1055 1058 1112 1139 1247 1304 1342 1345 1350 1377 1401 1410 1415 1425 1481 2935 2987 3037 3056 3141 3145 3156 3164 3172 3183", "to_the_nearest_spectators_Å": ["H7–O(l) 2.13", "H6–O(l) 2.33", "H18–O(l) 2.39"]}}, "notes": ["Ru(C2H5)Cp(CO)2* is bound differently on the clean face (Ru to 4 Ru; C to 1 Ru (×4); O to 1 Ru (×2); C to 3 Ru), so the two faces' values are of unlike states.", "In RPBE the reactant lies above the free molecule at this structure, so barriers and rates from that state mean little there."], "doubts": ["The barrier to getting through the layer from the gas has no estimate here, and may be what limits this step."], "run_times": ["a search for a fragment's layers with the learned potential PET-MAD (170 atoms): 7,143 s on 16 vCPUs (AMD EPYC).", "anneals by molecular dynamics, and relaxations with a learned potential, and not DFT (130 atoms): 87 s on one shared H100.", "relaxations with a learned potential, and not DFT (130 atoms): 2 s on one shared H100.", "rev-vdW-DF2 relaxation of a slab in our DFT code, 4 runs (130 atoms): 490 to 1,223 s each on 16 vCPUs (Intel Xeon).", "rev-vdW-DF2 single point on a slab in our DFT code, with a search for lower electronic states, 3 runs (130 to 152 atoms): 95 to 964 s each on 16 vCPUs (AMD EPYC, Intel Xeon).", "a search for a fragment's poses with the learned potential PET-MAD (122 atoms): 2,779 s on 16 vCPUs (AMD EPYC).", "a search for a step's saddles with the learned potential PET-MAD, 3 runs (122 to 152 atoms): 2,915 to 5,330 s each on 16 vCPUs (AMD EPYC, Intel Xeon).", "a search for a fragment's poses among spectators with the learned potential PET-MAD (152 atoms): 3,620 s on 16 vCPUs (Intel Xeon).", "rev-vdW-DF2 search for a saddle and its ends in our DFT code, with the learned potential PET-MAD choosing the steps, 2 runs (152 atoms): 1,690 to 2,916 s each on 16 vCPUs (AMD EPYC, Intel Xeon).", "r²SCAN+rVV10 single point on a slab in our DFT code, with a search for lower electronic states, 2 runs (130 to 152 atoms): 337 to 406 s each on 16 vCPUs (AMD EPYC, Intel Xeon).", "optB88-vdW single point on a slab in our DFT code, with a search for lower electronic states, 2 runs (130 to 152 atoms): 94 to 108 s each on 16 vCPUs (AMD EPYC, Intel Xeon).", "RPBE single point on a slab in our DFT code, with a search for lower electronic states, 2 runs (130 to 152 atoms): 61 to 64 s each on 16 vCPUs (AMD EPYC).", "rev-vdW-DF2 force constants of an adsorbate by finite differences in our DFT code, 4 runs (152 atoms): 1,216 to 1,931 s each on 16 vCPUs (AMD EPYC)."]}